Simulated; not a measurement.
{"series": "Ions by the loss of X from SnH3X, in the gas", "what_changes": "the ligand X", "about": "These values are gathered from the members' own records, and the series may have further members that aren't given here. A pair of members is compared in the methods that have both. The methods disagree on it if two put it in opposite orders, each by more than any stated margin, and it's otherwise too close to tell if one is within that margin. Signs are counted likewise. A percentage is null where the mean size is within the margin. Agreement between methods doesn't show that they're right.", "quantities": [{"quantity": "the threshold at 0 K of dissociative attachment, with the electron on what is lost, in eV", "methods_and_checks": ["A threshold is the least energy that an electron has to bring for the parts at rest, with no barrier or resonance calculated, and a negative one means that the step gives out energy. Single points in PySCF, in a triple-zeta basis with diffuse functions (quadruple zeta for CCSD(T)), on ωB97X-D3(BJ) structures, with a shared spin–orbit shift and, unless the value is vertical, zero-point energy. A member may never have been made. Each ion has the lowest form that any start reached. Other isomers weren't searched for, and may lie lower. Thresholds of attachment aren't checked against measurements."], "members": [{"member": "e⁻ + SnH3Me → SnH3 + CH3⁻ (X = Me)", "ωB97M-V": 2.87, "PBE0-D3(BJ)": 2.91, "r²SCAN-D4": 2.79, "B2GP-PLYP-D3(BJ)": 2.93, "CCSD(T)": 2.87}, {"member": "e⁻ + SnH3Et → SnH3 + C2H5⁻ (X = Et)", "ωB97M-V": 2.97, "PBE0-D3(BJ)": 3.02, "r²SCAN-D4": 2.88, "B2GP-PLYP-D3(BJ)": 3.06, "CCSD(T)": 2.99}, {"member": "e⁻ + SnH3(iPr) → SnH3 + iPr⁻ (X = iPr, isopropyl)", "ωB97M-V": 2.85, "PBE0-D3(BJ)": 2.85, "r²SCAN-D4": 2.69, "B2GP-PLYP-D3(BJ)": 2.93, "CCSD(T)": 2.87}, {"member": "e⁻ + SnH3(tBu) → SnH3 + tBu⁻ (X = tBu, tert-butyl)", "ωB97M-V": 2.62, "PBE0-D3(BJ)": 2.58, "r²SCAN-D4": 2.39, "B2GP-PLYP-D3(BJ)": 2.68, "CCSD(T)": 2.61}, {"member": "e⁻ + SnH3(CF3) → SnH3 + CF3⁻ (X = CF3, trifluoromethyl)", "ωB97M-V": 1.06, "PBE0-D3(BJ)": 1.19, "r²SCAN-D4": 1.09, "B2GP-PLYP-D3(BJ)": 1.15, "CCSD(T)": 1.12}, {"member": "e⁻ + SnH3(vinyl) → SnH3 + C2H3⁻ (X = vinyl, vinyl)", "ωB97M-V": 2.52, "PBE0-D3(BJ)": 2.6, "r²SCAN-D4": 2.48, "B2GP-PLYP-D3(BJ)": 2.65, "CCSD(T)": 2.58}, {"member": "e⁻ + SnH3Ph → SnH3 + Ph⁻ (X = Ph)", "ωB97M-V": 2.18, "PBE0-D3(BJ)": 2.27, "r²SCAN-D4": 2.15, "B2GP-PLYP-D3(BJ)": 2.33, "CCSD(T)": 2.25}, {"member": "e⁻ + SnH3(SiH3) → SnH3 + SiH3⁻ (X = SiH3, silyl)", "ωB97M-V": 1.4, "PBE0-D3(BJ)": 1.47, "r²SCAN-D4": 1.37, "B2GP-PLYP-D3(BJ)": 1.62, "CCSD(T)": 1.46}, {"member": "e⁻ + SnH3(SiMe3) → SnH3 + SiMe3⁻ (X = SiMe3, trimethylsilyl)", "ωB97M-V": 2.06, "PBE0-D3(BJ)": 2.16, "r²SCAN-D4": 2.06, "B2GP-PLYP-D3(BJ)": 2.22, "CCSD(T)": 2.06}, {"member": "e⁻ + SnH3F → SnH3 + F⁻ (X = F)", "ωB97M-V": 1.67, "PBE0-D3(BJ)": 1.65, "r²SCAN-D4": 1.68, "B2GP-PLYP-D3(BJ)": 1.64, "CCSD(T)": 1.71}, {"member": "e⁻ + SnH3Cl → SnH3 + Cl⁻ (X = Cl)", "ωB97M-V": 0.37, "PBE0-D3(BJ)": 0.4, "r²SCAN-D4": 0.34, "B2GP-PLYP-D3(BJ)": 0.41, "CCSD(T)": 0.41}, {"member": "e⁻ + SnH3Br → SnH3 + Br⁻ (X = Br)", "ωB97M-V": 0.1, "PBE0-D3(BJ)": 0.13, "r²SCAN-D4": 0.06, "B2GP-PLYP-D3(BJ)": 0.17, "CCSD(T)": 0.12}, {"member": "e⁻ + SnH3I → SnH3 + I⁻ (X = I)", "ωB97M-V": -0.24, "PBE0-D3(BJ)": -0.19, "r²SCAN-D4": -0.29, "B2GP-PLYP-D3(BJ)": -0.11, "CCSD(T)": -0.21}, {"member": "e⁻ + SnH3(NCO) → SnH3 + NCO⁻ (X = NCO, isocyanato)", "ωB97M-V": 0.38, "PBE0-D3(BJ)": 0.42, "r²SCAN-D4": 0.37, "B2GP-PLYP-D3(BJ)": 0.43, "CCSD(T)": 0.36}, {"member": "e⁻ + SnH3(NH2) → SnH3 + NH2⁻ (X = NH2, amido)", "ωB97M-V": 2.45, "PBE0-D3(BJ)": 2.48, "r²SCAN-D4": 2.37, "B2GP-PLYP-D3(BJ)": 2.46, "CCSD(T)": 2.43}, {"member": "e⁻ + SnH3(NHMe) → SnH3 + NHMe⁻ (X = NHMe, methylamido)", "ωB97M-V": 2.4, "PBE0-D3(BJ)": 2.4, "r²SCAN-D4": 2.29, "B2GP-PLYP-D3(BJ)": 2.46, "CCSD(T)": 2.42}, {"member": "e⁻ + SnH3(NHtBu) → SnH3 + NHtBu⁻ (X = NHtBu, tert-butylamido)", "ωB97M-V": 2.14, "PBE0-D3(BJ)": 2.14, "r²SCAN-D4": 1.98, "B2GP-PLYP-D3(BJ)": 2.2, "CCSD(T)": 2.15}, {"member": "e⁻ + SnH3(NMe2) → SnH3 + NMe2⁻ (X = NMe2, dimethylamido)", "ωB97M-V": 2.05, "PBE0-D3(BJ)": 2.0, "r²SCAN-D4": 1.86, "B2GP-PLYP-D3(BJ)": 2.12, "CCSD(T)": 2.12}, {"member": "e⁻ + SnH3(NEt2) → SnH3 + NEt2⁻ (X = NEt2, diethylamido)", "ωB97M-V": 1.83, "PBE0-D3(BJ)": 1.79, "r²SCAN-D4": 1.62, "B2GP-PLYP-D3(BJ)": 1.91, "CCSD(T)": 1.89}, {"member": "e⁻ + SnH3(NiPr2) → SnH3 + NiPr2⁻ (X = NiPr2, diisopropylamido)", "ωB97M-V": 1.76, "PBE0-D3(BJ)": 1.72, "r²SCAN-D4": 1.53, "B2GP-PLYP-D3(BJ)": 1.83}, {"member": "e⁻ + SnH3(hmds) → SnH3 + hmds⁻ (X = hmds, bis(trimethylsilyl)amido)", "ωB97M-V": 0.81, "PBE0-D3(BJ)": 0.84, "r²SCAN-D4": 0.66, "B2GP-PLYP-D3(BJ)": 0.95}, {"member": "e⁻ + SnH3(OH) → SnH3 + OH⁻ (X = OH, hydroxo)", "ωB97M-V": 2.12, "PBE0-D3(BJ)": 2.12, "r²SCAN-D4": 2.08, "B2GP-PLYP-D3(BJ)": 2.1, "CCSD(T)": 2.11}, {"member": "e⁻ + SnH3(OMe) → SnH3 + OCH3⁻ (X = OMe, methoxo)", "ωB97M-V": 1.75, "PBE0-D3(BJ)": 1.69, "r²SCAN-D4": 1.64, "B2GP-PLYP-D3(BJ)": 1.81, "CCSD(T)": 1.82}, {"member": "e⁻ + SnH3(OiPr) → SnH3 + OiPr⁻ (X = OiPr, isopropoxo)", "ωB97M-V": 1.57, "PBE0-D3(BJ)": 1.52, "r²SCAN-D4": 1.43, "B2GP-PLYP-D3(BJ)": 1.62, "CCSD(T)": 1.62}, {"member": "e⁻ + SnH3(OSiMe3) → SnH3 + OSiMe3⁻ (X = OSiMe3, trimethylsiloxo)", "ωB97M-V": 1.13, "PBE0-D3(BJ)": 1.14, "r²SCAN-D4": 1.05, "B2GP-PLYP-D3(BJ)": 1.2, "CCSD(T)": 1.13}, {"member": "e⁻ + SnH3(SH) → SnH3 + SH⁻ (X = SH, sulfanyl)", "ωB97M-V": 0.83, "PBE0-D3(BJ)": 0.88, "r²SCAN-D4": 0.79, "B2GP-PLYP-D3(BJ)": 0.91, "CCSD(T)": 0.84}, {"member": "e⁻ + SnH3(SMe) → SnH3 + SMe⁻ (X = SMe, methanethiolato)", "ωB97M-V": 1.09, "PBE0-D3(BJ)": 1.15, "r²SCAN-D4": 1.06, "B2GP-PLYP-D3(BJ)": 1.18, "CCSD(T)": 1.11}], "agreement": {"margin": 0.05, "all methods": {"on_each_member's_sign": {"agree": 27, "disagree": 0}, "on_each_pair's_order": {"agree": 327, "disagree": 7, "too_close_to_tell": 17}}, "PBE0-D3(BJ) against ωB97M-V": {"on_each_member's_sign": {"agree": 27, "disagree": 0}, "on_each_pair's_order": {"agree": 335, "disagree": 0, "too_close_to_tell": 16}, "mean_difference": 0.0219, "mean_absolute_difference_as_percent_of_the_mean_size": 2.6, "mean_absolute_difference_in_changes_between_members_as_percent_of_their_mean_size": 5.7}, "r²SCAN-D4 against ωB97M-V": {"on_each_member's_sign": {"agree": 27, "disagree": 0}, "on_each_pair's_order": {"agree": 332, "disagree": 4, "too_close_to_tell": 15}, "mean_difference": -0.0859, "mean_absolute_difference_as_percent_of_the_mean_size": 5.3, "mean_absolute_difference_in_changes_between_members_as_percent_of_their_mean_size": 8.4}, "B2GP-PLYP-D3(BJ) against ωB97M-V": {"on_each_member's_sign": {"agree": 27, "disagree": 0}, "on_each_pair's_order": {"agree": 333, "disagree": 1, "too_close_to_tell": 17}, "mean_difference": 0.0785, "mean_absolute_difference_as_percent_of_the_mean_size": 4.9, "mean_absolute_difference_in_changes_between_members_as_percent_of_their_mean_size": 5.6}, "CCSD(T) against ωB97M-V": {"on_each_member's_sign": {"agree": 25, "disagree": 0}, "on_each_pair's_order": {"agree": 287, "disagree": 0, "too_close_to_tell": 13}, "mean_difference": 0.0268, "mean_absolute_difference_as_percent_of_the_mean_size": 1.9, "mean_absolute_difference_in_changes_between_members_as_percent_of_their_mean_size": 3.3}}}, {"quantity": "the threshold at 0 K of dissociative ionisation, in eV", "methods_and_checks": ["A threshold is the least energy that an electron has to bring for the parts at rest, with no barrier or resonance calculated, and a negative one means that the step gives out energy. Single points in PySCF, in a triple-zeta basis with diffuse functions (quadruple zeta for CCSD(T)), on ωB97X-D3(BJ) structures, with a shared spin–orbit shift and, unless the value is vertical, zero-point energy. A member may never have been made. Each ion has the lowest form that any start reached. Other isomers weren't searched for, and may lie lower. The check that follows covers only the members that are marked as within it. On 16 measured thresholds of dissociative ionisation (of halomethanes, three hydrides and three carbonyls), ωB97M-V is off by a mean of 0.25 eV (2.1%), which passes the limit of 3% that was set beforehand, as do its trends."], "members": [{"member": "e⁻ + SnH3Me → SnH3⁺ + CH3 + 2 e⁻ (X = Me)", "ωB97M-V": 10.48, "PBE0-D3(BJ)": 10.47, "r²SCAN-D4": 10.4, "B2GP-PLYP-D3(BJ)": 10.44, "CCSD(T)": 10.54}, {"member": "e⁻ + SnH3Et → SnH3⁺ + C2H5 + 2 e⁻ (X = Et)", "ωB97M-V": 10.28, "PBE0-D3(BJ)": 10.26, "r²SCAN-D4": 10.19, "B2GP-PLYP-D3(BJ)": 10.28, "CCSD(T)": 10.39}, {"member": "e⁻ + SnH3(iPr) → SnH3⁺ + iPr + 2 e⁻ (X = iPr, isopropyl)", "ωB97M-V": 10.12, "PBE0-D3(BJ)": 10.07, "r²SCAN-D4": 10.01, "B2GP-PLYP-D3(BJ)": 10.14, "CCSD(T)": 10.26}, {"member": "e⁻ + SnH3(tBu) → SnH3⁺ + tBu + 2 e⁻ (X = tBu, tert-butyl)", "ωB97M-V": 10.05, "PBE0-D3(BJ)": 9.97, "r²SCAN-D4": 9.91, "B2GP-PLYP-D3(BJ)": 10.1, "CCSD(T)": 10.22}, {"member": "e⁻ + SnH3(CF3) → SnH3⁺ + CF3 + 2 e⁻ (X = CF3, trifluoromethyl)", "ωB97M-V": 10.46, "PBE0-D3(BJ)": 10.32, "r²SCAN-D4": 10.34, "B2GP-PLYP-D3(BJ)": 10.37, "CCSD(T)": 10.5}, {"member": "e⁻ + SnH3(vinyl) → SnH3⁺ + C2H3 + 2 e⁻ (X = vinyl, vinyl)", "ωB97M-V": 10.78, "PBE0-D3(BJ)": 10.75, "r²SCAN-D4": 10.68, "B2GP-PLYP-D3(BJ)": 10.81, "CCSD(T)": 10.86}, {"member": "e⁻ + SnH3Ph → SnH3⁺ + Ph + 2 e⁻ (X = Ph)", "ωB97M-V": 10.87, "PBE0-D3(BJ)": 10.82, "r²SCAN-D4": 10.75, "B2GP-PLYP-D3(BJ)": 10.95, "CCSD(T)": 10.99}, {"member": "e⁻ + SnH3(SiH3) → SnH3⁺ + SiH3 + 2 e⁻ (X = SiH3, silyl)", "ωB97M-V": 10.41, "PBE0-D3(BJ)": 10.41, "r²SCAN-D4": 10.39, "B2GP-PLYP-D3(BJ)": 10.42, "CCSD(T)": 10.45}, {"member": "e⁻ + SnH3(SiMe3) → SnH3⁺ + SiMe3 + 2 e⁻ (X = SiMe3, trimethylsilyl)", "ωB97M-V": 10.55, "PBE0-D3(BJ)": 10.51, "r²SCAN-D4": 10.49, "B2GP-PLYP-D3(BJ)": 10.56, "CCSD(T)": 10.59}, {"member": "e⁻ + SnH3F → SnH3⁺ + F + 2 e⁻ (X = F)", "ωB97M-V": 12.57, "PBE0-D3(BJ)": 12.5, "r²SCAN-D4": 12.71, "B2GP-PLYP-D3(BJ)": 12.56, "CCSD(T)": 12.67}, {"member": "e⁻ + SnH3Cl → SnH3⁺ + Cl + 2 e⁻ (X = Cl)", "ωB97M-V": 11.52, "PBE0-D3(BJ)": 11.55, "r²SCAN-D4": 11.65, "B2GP-PLYP-D3(BJ)": 11.48, "CCSD(T)": 11.55}, {"member": "e⁻ + SnH3Br → SnH3⁺ + Br + 2 e⁻ (X = Br)", "ωB97M-V": 10.89, "PBE0-D3(BJ)": 11.02, "r²SCAN-D4": 11.13, "B2GP-PLYP-D3(BJ)": 10.97, "CCSD(T)": 10.99}, {"member": "e⁻ + SnH3I → SnH3⁺ + I + 2 e⁻ (X = I)", "ωB97M-V": 10.25, "PBE0-D3(BJ)": 10.41, "r²SCAN-D4": 10.46, "B2GP-PLYP-D3(BJ)": 10.36, "CCSD(T)": 10.34}, {"member": "e⁻ + SnH3(NCO) → SnH3⁺ + NCO + 2 e⁻ (X = NCO, isocyanato)", "ωB97M-V": 11.43, "PBE0-D3(BJ)": 11.46, "r²SCAN-D4": 11.47, "B2GP-PLYP-D3(BJ)": 11.58, "CCSD(T)": 11.56}, {"member": "e⁻ + SnH3(NH2) → SnH3⁺ + NH2 + 2 e⁻ (X = NH2, amido)", "ωB97M-V": 10.68, "PBE0-D3(BJ)": 10.65, "r²SCAN-D4": 10.65, "B2GP-PLYP-D3(BJ)": 10.67, "CCSD(T)": 10.77}, {"member": "e⁻ + SnH3(NHMe) → SnH3⁺ + NHMe + 2 e⁻ (X = NHMe, methylamido)", "ωB97M-V": 10.35, "PBE0-D3(BJ)": 10.3, "r²SCAN-D4": 10.28, "B2GP-PLYP-D3(BJ)": 10.38, "CCSD(T)": 10.48}, {"member": "e⁻ + SnH3(NHtBu) → SnH3⁺ + NHtBu + 2 e⁻ (X = NHtBu, tert-butylamido)", "ωB97M-V": 10.44, "PBE0-D3(BJ)": 10.38, "r²SCAN-D4": 10.36, "B2GP-PLYP-D3(BJ)": 10.49, "CCSD(T)": 10.58}, {"member": "e⁻ + SnH3(NMe2) → SnH3⁺ + NMe2 + 2 e⁻ (X = NMe2, dimethylamido)", "ωB97M-V": 10.08, "PBE0-D3(BJ)": 10.03, "r²SCAN-D4": 10.0, "B2GP-PLYP-D3(BJ)": 10.15, "CCSD(T)": 10.25}, {"member": "e⁻ + SnH3(NEt2) → SnH3⁺ + NEt2 + 2 e⁻ (X = NEt2, diethylamido)", "ωB97M-V": 10.06, "PBE0-D3(BJ)": 10.0, "r²SCAN-D4": 9.97, "B2GP-PLYP-D3(BJ)": 10.14, "CCSD(T)": 10.24}, {"member": "e⁻ + SnH3(NiPr2) → SnH3⁺ + NiPr2 + 2 e⁻ (X = NiPr2, diisopropylamido)", "ωB97M-V": 10.06, "PBE0-D3(BJ)": 9.99, "r²SCAN-D4": 9.93, "B2GP-PLYP-D3(BJ)": 10.13}, {"member": "e⁻ + SnH3(hmds) → SnH3⁺ + hmds + 2 e⁻ (X = hmds, bis(trimethylsilyl)amido)", "ωB97M-V": 10.98, "PBE0-D3(BJ)": 10.91, "r²SCAN-D4": 10.85, "B2GP-PLYP-D3(BJ)": 11.14}, {"member": "e⁻ + SnH3(OH) → SnH3⁺ + OH + 2 e⁻ (X = OH, hydroxo)", "ωB97M-V": 11.38, "PBE0-D3(BJ)": 11.33, "r²SCAN-D4": 11.44, "B2GP-PLYP-D3(BJ)": 11.4, "CCSD(T)": 11.51}, {"member": "e⁻ + SnH3(OMe) → SnH3⁺ + OCH3 + 2 e⁻ (X = OMe, methoxo)", "ωB97M-V": 10.78, "PBE0-D3(BJ)": 10.69, "r²SCAN-D4": 10.77, "B2GP-PLYP-D3(BJ)": 10.87, "CCSD(T)": 10.98}, {"member": "e⁻ + SnH3(OiPr) → SnH3⁺ + OiPr + 2 e⁻ (X = OiPr, isopropoxo)", "ωB97M-V": 10.86, "PBE0-D3(BJ)": 10.78, "r²SCAN-D4": 10.85, "B2GP-PLYP-D3(BJ)": 10.96, "CCSD(T)": 11.07}, {"member": "e⁻ + SnH3(OSiMe3) → SnH3⁺ + OSiMe3 + 2 e⁻ (X = OSiMe3, trimethylsiloxo)", "ωB97M-V": 11.59, "PBE0-D3(BJ)": 11.5, "r²SCAN-D4": 11.56, "B2GP-PLYP-D3(BJ)": 11.73, "CCSD(T)": 11.8}, {"member": "e⁻ + SnH3(SH) → SnH3⁺ + SH + 2 e⁻ (X = SH, sulfanyl)", "ωB97M-V": 10.66, "PBE0-D3(BJ)": 10.7, "r²SCAN-D4": 10.74, "B2GP-PLYP-D3(BJ)": 10.65, "CCSD(T)": 10.71}, {"member": "e⁻ + SnH3(SMe) → SnH3⁺ + SMe + 2 e⁻ (X = SMe, methanethiolato)", "ωB97M-V": 10.45, "PBE0-D3(BJ)": 10.48, "r²SCAN-D4": 10.51, "B2GP-PLYP-D3(BJ)": 10.47, "CCSD(T)": 10.54}], "agreement": {"margin": 0.05, "all methods": {"on_each_member's_sign": {"agree": 27, "disagree": 0}, "on_each_pair's_order": {"agree": 297, "disagree": 12, "too_close_to_tell": 42}}, "PBE0-D3(BJ) against ωB97M-V": {"on_each_member's_sign": {"agree": 27, "disagree": 0}, "on_each_pair's_order": {"agree": 313, "disagree": 3, "too_close_to_tell": 35}, "mean_difference": -0.0285, "mean_absolute_difference_as_percent_of_the_mean_size": 0.6, "mean_absolute_difference_in_changes_between_members_as_percent_of_their_mean_size": 11.0}, "r²SCAN-D4 against ωB97M-V": {"on_each_member's_sign": {"agree": 27, "disagree": 0}, "on_each_pair's_order": {"agree": 310, "disagree": 8, "too_close_to_tell": 33}, "mean_difference": -0.02, "mean_absolute_difference_as_percent_of_the_mean_size": 0.9, "mean_absolute_difference_in_changes_between_members_as_percent_of_their_mean_size": 18.6}, "B2GP-PLYP-D3(BJ) against ωB97M-V": {"on_each_member's_sign": {"agree": 27, "disagree": 0}, "on_each_pair's_order": {"agree": 319, "disagree": 1, "too_close_to_tell": 31}, "mean_difference": 0.0433, "mean_absolute_difference_as_percent_of_the_mean_size": 0.5, "mean_absolute_difference_in_changes_between_members_as_percent_of_their_mean_size": 11.1}, "CCSD(T) against ωB97M-V": {"on_each_member's_sign": {"agree": 25, "disagree": 0}, "on_each_pair's_order": {"agree": 269, "disagree": 0, "too_close_to_tell": 31}, "mean_difference": 0.114, "mean_absolute_difference_as_percent_of_the_mean_size": 1.1, "mean_absolute_difference_in_changes_between_members_as_percent_of_their_mean_size": 10.1}}}, {"quantity": "the threshold at 0 K of dissociative attachment, with the electron on what remains, in eV", "methods_and_checks": ["A threshold is the least energy that an electron has to bring for the parts at rest, with no barrier or resonance calculated, and a negative one means that the step gives out energy. Single points in PySCF, in a triple-zeta basis with diffuse functions (quadruple zeta for CCSD(T)), on ωB97X-D3(BJ) structures, with a shared spin–orbit shift and, unless the value is vertical, zero-point energy. A member may never have been made. Each ion has the lowest form that any start reached. Other isomers weren't searched for, and may lie lower. Thresholds of attachment aren't checked against measurements."], "members": [{"member": "e⁻ + SnH3Me → SnH3⁻ + CH3 (X = Me)", "ωB97M-V": 1.06, "PBE0-D3(BJ)": 1.01, "r²SCAN-D4": 0.81, "B2GP-PLYP-D3(BJ)": 1.06, "CCSD(T)": 1.04}, {"member": "e⁻ + SnH3Et → SnH3⁻ + C2H5 (X = Et)", "ωB97M-V": 0.86, "PBE0-D3(BJ)": 0.8, "r²SCAN-D4": 0.6, "B2GP-PLYP-D3(BJ)": 0.9, "CCSD(T)": 0.88}, {"member": "e⁻ + SnH3(iPr) → SnH3⁻ + iPr (X = iPr, isopropyl)", "ωB97M-V": 0.7, "PBE0-D3(BJ)": 0.61, "r²SCAN-D4": 0.42, "B2GP-PLYP-D3(BJ)": 0.76, "CCSD(T)": 0.75}, {"member": "e⁻ + SnH3(tBu) → SnH3⁻ + tBu (X = tBu, tert-butyl)", "ωB97M-V": 0.63, "PBE0-D3(BJ)": 0.51, "r²SCAN-D4": 0.32, "B2GP-PLYP-D3(BJ)": 0.72, "CCSD(T)": 0.71}, {"member": "e⁻ + SnH3(CF3) → SnH3⁻ + CF3 (X = CF3, trifluoromethyl)", "ωB97M-V": 1.04, "PBE0-D3(BJ)": 0.86, "r²SCAN-D4": 0.75, "B2GP-PLYP-D3(BJ)": 0.99, "CCSD(T)": 0.99}, {"member": "e⁻ + SnH3(vinyl) → SnH3⁻ + C2H3 (X = vinyl, vinyl)", "ωB97M-V": 1.36, "PBE0-D3(BJ)": 1.29, "r²SCAN-D4": 1.09, "B2GP-PLYP-D3(BJ)": 1.43, "CCSD(T)": 1.35}, {"member": "e⁻ + SnH3Ph → SnH3⁻ + Ph (X = Ph)", "ωB97M-V": 1.44, "PBE0-D3(BJ)": 1.36, "r²SCAN-D4": 1.16, "B2GP-PLYP-D3(BJ)": 1.57, "CCSD(T)": 1.48}, {"member": "e⁻ + SnH3(SiH3) → SnH3⁻ + SiH3 (X = SiH3, silyl)", "ωB97M-V": 0.99, "PBE0-D3(BJ)": 0.95, "r²SCAN-D4": 0.8, "B2GP-PLYP-D3(BJ)": 1.04, "CCSD(T)": 0.94}, {"member": "e⁻ + SnH3(SiMe3) → SnH3⁻ + SiMe3 (X = SiMe3, trimethylsilyl)", "ωB97M-V": 1.13, "PBE0-D3(BJ)": 1.05, "r²SCAN-D4": 0.9, "B2GP-PLYP-D3(BJ)": 1.17, "CCSD(T)": 1.09}, {"member": "e⁻ + SnH3F → SnH3⁻ + F (X = F)", "ωB97M-V": 3.15, "PBE0-D3(BJ)": 3.04, "r²SCAN-D4": 3.12, "B2GP-PLYP-D3(BJ)": 3.18, "CCSD(T)": 3.16}, {"member": "e⁻ + SnH3Cl → SnH3⁻ + Cl (X = Cl)", "ωB97M-V": 2.1, "PBE0-D3(BJ)": 2.09, "r²SCAN-D4": 2.07, "B2GP-PLYP-D3(BJ)": 2.1, "CCSD(T)": 2.05}, {"member": "e⁻ + SnH3Br → SnH3⁻ + Br (X = Br)", "ωB97M-V": 1.47, "PBE0-D3(BJ)": 1.56, "r²SCAN-D4": 1.54, "B2GP-PLYP-D3(BJ)": 1.58, "CCSD(T)": 1.49}, {"member": "e⁻ + SnH3I → SnH3⁻ + I (X = I)", "ωB97M-V": 0.83, "PBE0-D3(BJ)": 0.95, "r²SCAN-D4": 0.87, "B2GP-PLYP-D3(BJ)": 0.98, "CCSD(T)": 0.84}, {"member": "e⁻ + SnH3(NCO) → SnH3⁻ + NCO (X = NCO, isocyanato)", "ωB97M-V": 2.01, "PBE0-D3(BJ)": 2.0, "r²SCAN-D4": 1.88, "B2GP-PLYP-D3(BJ)": 2.2, "CCSD(T)": 2.05}, {"member": "e⁻ + SnH3(NH2) → SnH3⁻ + NH2 (X = NH2, amido)", "ωB97M-V": 1.26, "PBE0-D3(BJ)": 1.19, "r²SCAN-D4": 1.06, "B2GP-PLYP-D3(BJ)": 1.29, "CCSD(T)": 1.27}, {"member": "e⁻ + SnH3(NHMe) → SnH3⁻ + NHMe (X = NHMe, methylamido)", "ωB97M-V": 0.93, "PBE0-D3(BJ)": 0.84, "r²SCAN-D4": 0.7, "B2GP-PLYP-D3(BJ)": 1.0, "CCSD(T)": 0.97}, {"member": "e⁻ + SnH3(NHtBu) → SnH3⁻ + NHtBu (X = NHtBu, tert-butylamido)", "ωB97M-V": 1.02, "PBE0-D3(BJ)": 0.92, "r²SCAN-D4": 0.77, "B2GP-PLYP-D3(BJ)": 1.1, "CCSD(T)": 1.07}, {"member": "e⁻ + SnH3(NMe2) → SnH3⁻ + NMe2 (X = NMe2, dimethylamido)", "ωB97M-V": 0.65, "PBE0-D3(BJ)": 0.57, "r²SCAN-D4": 0.41, "B2GP-PLYP-D3(BJ)": 0.77, "CCSD(T)": 0.74}, {"member": "e⁻ + SnH3(NEt2) → SnH3⁻ + NEt2 (X = NEt2, diethylamido)", "ωB97M-V": 0.64, "PBE0-D3(BJ)": 0.54, "r²SCAN-D4": 0.38, "B2GP-PLYP-D3(BJ)": 0.76, "CCSD(T)": 0.73}, {"member": "e⁻ + SnH3(NiPr2) → SnH3⁻ + NiPr2 (X = NiPr2, diisopropylamido)", "ωB97M-V": 0.64, "PBE0-D3(BJ)": 0.53, "r²SCAN-D4": 0.34, "B2GP-PLYP-D3(BJ)": 0.75}, {"member": "e⁻ + SnH3(hmds) → SnH3⁻ + hmds (X = hmds, bis(trimethylsilyl)amido)", "ωB97M-V": 1.55, "PBE0-D3(BJ)": 1.45, "r²SCAN-D4": 1.26, "B2GP-PLYP-D3(BJ)": 1.75}, {"member": "e⁻ + SnH3(OH) → SnH3⁻ + OH (X = OH, hydroxo)", "ωB97M-V": 1.96, "PBE0-D3(BJ)": 1.87, "r²SCAN-D4": 1.85, "B2GP-PLYP-D3(BJ)": 2.02, "CCSD(T)": 2.0}, {"member": "e⁻ + SnH3(OMe) → SnH3⁻ + OCH3 (X = OMe, methoxo)", "ωB97M-V": 1.35, "PBE0-D3(BJ)": 1.23, "r²SCAN-D4": 1.18, "B2GP-PLYP-D3(BJ)": 1.49, "CCSD(T)": 1.47}, {"member": "e⁻ + SnH3(OiPr) → SnH3⁻ + OiPr (X = OiPr, isopropoxo)", "ωB97M-V": 1.44, "PBE0-D3(BJ)": 1.32, "r²SCAN-D4": 1.26, "B2GP-PLYP-D3(BJ)": 1.58, "CCSD(T)": 1.56}, {"member": "e⁻ + SnH3(OSiMe3) → SnH3⁻ + OSiMe3 (X = OSiMe3, trimethylsiloxo)", "ωB97M-V": 2.17, "PBE0-D3(BJ)": 2.04, "r²SCAN-D4": 1.98, "B2GP-PLYP-D3(BJ)": 2.34, "CCSD(T)": 2.3}, {"member": "e⁻ + SnH3(SH) → SnH3⁻ + SH (X = SH, sulfanyl)", "ωB97M-V": 1.24, "PBE0-D3(BJ)": 1.24, "r²SCAN-D4": 1.15, "B2GP-PLYP-D3(BJ)": 1.26, "CCSD(T)": 1.2}, {"member": "e⁻ + SnH3(SMe) → SnH3⁻ + SMe (X = SMe, methanethiolato)", "ωB97M-V": 1.02, "PBE0-D3(BJ)": 1.02, "r²SCAN-D4": 0.92, "B2GP-PLYP-D3(BJ)": 1.09, "CCSD(T)": 1.03}], "agreement": {"margin": 0.05, "all methods": {"on_each_member's_sign": {"agree": 27, "disagree": 0}, "on_each_pair's_order": {"agree": 297, "disagree": 12, "too_close_to_tell": 42}}, "PBE0-D3(BJ) against ωB97M-V": {"on_each_member's_sign": {"agree": 27, "disagree": 0}, "on_each_pair's_order": {"agree": 313, "disagree": 3, "too_close_to_tell": 35}, "mean_difference": -0.0667, "mean_absolute_difference_as_percent_of_the_mean_size": 6.4, "mean_absolute_difference_in_changes_between_members_as_percent_of_their_mean_size": 10.9}, "r²SCAN-D4 against ωB97M-V": {"on_each_member's_sign": {"agree": 27, "disagree": 0}, "on_each_pair's_order": {"agree": 309, "disagree": 8, "too_close_to_tell": 34}, "mean_difference": -0.187, "mean_absolute_difference_as_percent_of_the_mean_size": 15.2, "mean_absolute_difference_in_changes_between_members_as_percent_of_their_mean_size": 18.6}, "B2GP-PLYP-D3(BJ) against ωB97M-V": {"on_each_member's_sign": {"agree": 27, "disagree": 0}, "on_each_pair's_order": {"agree": 319, "disagree": 1, "too_close_to_tell": 31}, "mean_difference": 0.083, "mean_absolute_difference_as_percent_of_the_mean_size": 6.8, "mean_absolute_difference_in_changes_between_members_as_percent_of_their_mean_size": 11.3}, "CCSD(T) against ωB97M-V": {"on_each_member's_sign": {"agree": 25, "disagree": 0}, "on_each_pair's_order": {"agree": 270, "disagree": 0, "too_close_to_tell": 30}, "mean_difference": 0.0284, "mean_absolute_difference_as_percent_of_the_mean_size": 3.8, "mean_absolute_difference_in_changes_between_members_as_percent_of_their_mean_size": 10.0}}}]}